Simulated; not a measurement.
{"formula": "NaPrO2", "space_group": "I4_1/amd", "property": "point defect", "of": {"defect": "Na on Pr's site"}, "method": {"name": "r²SCAN supercell at one k-point, searched from several starting structures in PBEsol, corrected for its size, and set against HSE06's band edges", "program": "VASP 6.6.1, with our DFT code for the band edges and the permittivity, and pydefect 0.10.1 for the correction", "known_error": "This sort of defect wasn't checked systematically, but donors' levels deeper than 0.1 eV were 0.4 eV from measured ones on average, and anion vacancies' 0.6 eV, and localised holes were up to 0.8 eV too deep; formation energies were 0.5 eV off for Schottky and Frenkel pairs, nearly all in halides, and a like calculation of neutral oxygen vacancies was 0.8 eV off."}, "notes": ["Charges from +2 to −2 were calculated, in a supercell of 64 atoms whose images lie 9.6 Å apart. There, at one mean-value k-point, away from Γ, VASP relaxed 15 defect structures with PBEsol, and then, with r²SCAN, the best at each charge that the defect held. A relaxation stops, often at its first step in the second functional, once it is predicted to gain under 4 meV more in the first or 8 meV in the second, and that gain is counted. One that runs out of steps may have up to 50 meV left. The size correction (after Kumagai and Oba) uses a static permittivity of 14 to 27 by axis.", "Aligned by the mean electrostatic potential, HSE06's valence-band top lies 0.74 eV below r²SCAN's, and its conduction-band bottom 0.11 eV above r²SCAN's, whose gap is 3.89 eV with the supercell's settings. The 4f electrons of Pr are held in the core, so any band edge, level or trapping that they would bring is left out. Unless it is said below, a deep level stays put while those edges move, so its depth changes by that edge's shift.", "The competing phases have Pr only as trivalent, so a real phase with another valence could raise the defect's least cost.", "This Na has no valence electron left to give once the defect's charge is −2, so at 0 the further holes are on the host's atoms. Only the nearest neighbours are listed, so longer bonds may be left out. HSE06 often makes so wide a gap too narrow, by a few tenths of an eV or, in the widest, by over 2 eV, so levels may lie further from one edge or both than is given, and one just inside the true gap may be missed. The edges' error also passes into the formation energies of charged states, and of those with a shallow or localised carrier.", "The remaining notes are on the crystal's structure and ground state.", "Pr is calculated as trivalent, with its 4f electrons held in the core, so their moment and levels are left out. Its PAW file is pslibrary's, regenerated with an added f projector that was set by agreement with VASP.", "Pr's filled 4f level can really lie above the anions' bands, and narrow the gap greatly.", "The gap in r²SCAN is usually too narrow, unless a real 4f level lies inside it."], "caution": "Some of these results are doubtful; see the notes after them.", "structure": {"origin_choice": 2, "cell": {"a": 4.784, "c": 11.135}, "sites": [["Na", "4a", 0, 0.75, 0.125], ["Pr", "4b", 0, 0.25, 0.375], ["O", "8e", 0, 0.25, 0.156]], "relaxed_in": "r²SCAN", "starting_structure": "a calculated one from the Materials Project"}, "values": {"host_band_gap_eV": 4.74, "stable_charges": [0, -1, -2], "further_charges_may_be_stable": true, "transition_levels": [{"charges": "0/-1", "above_valence_band_eV": null, "below_conduction_band_eV": null}, {"charges": "-1/-2", "above_valence_band_eV": 1.47, "below_conduction_band_eV": 3.27, "kind": "hole localised at the defect"}], "formation_energy_with_fermi_level_at_valence_band_top_eV": {"0": 2.66, "-1": 2.89, "-2": 4.36}, "formation_energy_with_fermi_level_in_mid_gap_eV": -0.38, "growth_for_these_energies": {"favours_the_defect": "most", "chemical_potentials_from_elements_at_0_K_eV": {"Na": -1.48, "Pr": -7.58}, "in_equilibrium_with": ["O₂ gas at 1000 K and 1 bar", "solid Na₂O from the Materials Project"]}, "opposite_growth": {"chemical_potentials_from_elements_at_0_K_eV": {"Na": 0.0, "Pr": -1.71}, "in_equilibrium_with": ["elemental Na", "solid Pr₂O₃ from the Materials Project"], "adds_to_formation_energy_eV": 4.38}, "unpaired_electrons_outside_4f_shells": {"0": 0, "-1": 1, "-2": 0}, "capture_of_a_carrier": {"charge_before": -1, "captures": "electron", "zero_phonon_line_eV": 3.27, "relaxation_energy_eV": 0.94, "mean_phonon_energy_meV": 44, "huang_rhys_factor": 21.5, "classical_barrier_to_nonradiative_capture_eV": 1.45, "emission_peak_if_radiative_eV": 2.33, "emission_width_at_300_K_eV": 0.57}}, "ground_state": {"method": "r²SCAN", "program": "our DFT code", "energy_above_hull_meV_per_atom": 0, "magnetic_order_without_4f_moments": "none"}, "notes_on_the_results": {"notes": ["The level (0/−1) isn't settled, since if the localised hole comes out too deep, it comes out too near the valence band. The crossing (0/−2) doesn't depend on that, and lies 0.85 eV above the valence-band top. At the level (−1/−2) the hole is localised on a pair of O that were 4.69 Å apart. Its energy is taken from the orbital that it empties, in the distorted cell with that orbital filled, since r²SCAN would spread it out, and moves with the valence-band top from r²SCAN to HSE06.", "At a charge of −2, it has 6 O at 2.46 to 2.81 Å, where Pr had 6 O at 2.42 Å. At a charge of 0, it has 6 O at 2.29 to 2.47 Å, where Pr had 6 O at 2.42 Å, and lies 0.4 Å off the site, and 2 O atoms have moved 0.7 to 0.9 Å towards the defect's site, and two O have formed a bond of 1.55 Å. At a charge of −1 the defect has the localised hole. It is shared by two O, which close from 4.69 to 4.55 Å and hold 42% and 40% of its orbital. Farther out, one O at 3.45 Å moves most, by 0.35 Å.", "At a charge of −1 the defect can capture an electron from the conduction-band bottom, which frees 3.27 eV. The atoms then move, by 3.1 amu^½ Å in mass-weighted distance, and give 0.94 eV to phonons, so the emission peaks at 2.33 eV. Of that relaxation, 0.44 eV is the correction for the cell's size, mostly for the ions' polarisation beyond it. The motion and its forces are only those within the cell. By the forces that set off that motion, the phonons' mean energy is 44 meV, and so the Huang–Rhys factor is 21. That makes the band 0.48 eV wide at half its height in the cold, and 0.57 eV at 300 K. The two states' parabolas cross 1.4 eV up, which is the classical barrier to capture without light. Any error in HSE06's gap passes into these energies. Stiff modes rule the phonons' mean energy, so the Huang–Rhys factor is a lower bound. In our tests in GaN, this method's emission peaks were 0.15 to 0.9 eV too low.", "A real Pr ion may take a hole itself, and turn tetravalent, so a state or level that has holes on other atoms may not be real. At a charge of +1, r²SCAN's own state would be stable. It is left out, since this method can't put a further hole's energy on the same footing as the trapped first one's, so the defect may well turn positive.", "These further numbers aren't settled. States at a charge of +2 and +1 aren't counted, since this method can't put a further, loosely held hole on the same footing as the trapped first one. If they are counted, then by r²SCAN's own states, at +2, +1, 0, −1 and −2, without the trapped one, (+2/+1) lies 0.17 eV above the valence-band top, and (+1/−1) lies 0.63 eV above the valence-band top.", "By this method a hole also traps itself in the perfect crystal, by 0.35 eV, so no more than the rest of its depth binds it to the defect.", "These numbers aren't settled, and are only for information. Counted from the valence-band top, the runs put the level (0/−1) at 0.23 eV.", "O₂ is taken as no richer than at 1000 K and 1 bar, and all else is at 0 K. With the Fermi level less than 2.56 eV below the conduction-band bottom its energy is below zero, so it would form until it had pushed the Fermi level back.", "The remaining notes are on the crystal's structure and ground state.", "Learned potentials relaxed some other structures of this formula and put them higher, and DFT didn't calculate them, so one may still be lower."]}, "run_times": {"this_property": ["Our DFT code, r²SCAN single point (8 atoms, 75 k-points): 6 s on 4 vCPUs (Intel Xeon).", "Our DFT code, HSE06 single point with band energies (8 atoms, 75 k-points, bands at 2 k-points): 24 s on 16 vCPUs (AMD EPYC).", "Our DFT code, r²SCAN single point with band energies (8 atoms, 147 k-points, bands at 4 k-points): 8 s on 4 vCPUs (Intel Xeon).", "Our DFT code, r²SCAN DFPT Γ-point phonons, permittivity and Born charges with their ground state (8 atoms, 75 k-points, 144-point k-mesh for the field's response in a reduced basis, 384-point k-mesh for the sum of the electric susceptibility): 3.3 min on 4 vCPUs (AMD EPYC).", "pydefect, finite-size charge corrections, 22 runs: 2 to 5 s each on 4 vCPUs (Intel Xeon), summing to 58 s.", "Its runs, timed or not, include those on the perfect crystal, and any on an element, but not those behind its hull of competing phases."]}}